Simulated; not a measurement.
{"formula": "Ca2PBr", "space_group": "R-3m", "property": "relaxed structure and formation energy", "method": {"name": "r²SCAN+rVV10", "program": "dft"}, "notes": ["A learned potential took the relaxation's first steps, and DFT finished it. No distortion of lower symmetry was looked for, except any that an order of spins or orbitals brings, so the crystal may be unstable against one.", "The hull is built from a list of measured and predicted phases of these elements, in the same method. Most of those were relaxed by a learned potential and then loosely by DFT, which in a few left the potential's cell as it was.", "The formation energy is relative to fcc Ca, black P (measured enthalpies usually start from red P or else from white P, which lies higher) and solid Br₂.", "Our list of phases has no other structure of this formula, so none was compared.", "The gap in r²SCAN+rVV10 is typically 20 to 30% too narrow, by our tests."], "values": {"formation_energy_eV_per_atom": -1.808, "energy_above_hull_meV_per_atom": 0, "cohesive_energy_eV_per_atom": 4.17, "band_gap_eV": 1.82, "gap_is_direct": false, "least_direct_gap_eV": 2.11, "density_g_per_cm3": 2.98, "volume_Å3_per_atom": 26.66, "magnetic_order": "none", "dimensions_of_bonding": 3, "is_polar": false, "nearest_neighbours_Å": {"Ca–P": 2.82, "Ca–Br": 3.18}, "neighbours": {"Ca": "3 P at 2.82 Å and 3 Br at 3.18 Å [CaP₃Br₃ octahedron, angles 83 to 97°]", "P": "6 Ca at 2.82 Å", "Br": "6 Ca at 3.18 Å"}, "shortest_distances_of_other_pairs_Å": {"Ca–Ca": 3.75}, "lowest_mixture_of_other_formulas": [{"formula": "Ca3PBr3", "space_group": "I4_132", "share_of_atoms": 0.5, "formation_energy_eV_per_atom": -2.053, "structure_is_by_analogy": true}, {"formula": "Ca8P5Br", "space_group": "I-4", "share_of_atoms": 0.5, "formation_energy_eV_per_atom": -1.484, "structure_is_by_analogy": true}], "energy_above_that_mixture_meV_per_atom": -39}, "structure": {"cell": {"a": 4.207, "c": 20.867}, "sites": [["Ca", "6c", 0, 0, 0.2649], ["P", "3a", 0, 0, 0], ["Br", "3b", 0, 0, 0.5]], "relaxed_in": "r²SCAN+rVV10", "before_relaxation": {"source": "a calculated one, made by putting other elements into a structure from the Materials Project or the Crystallography Open Database and relaxing it with the learned potential PET-OMat", "space_group": "R-3m", "cell": {"a": 4.238, "c": 21.219}, "sites": [["Ca", "6c", 0, 0, 0.2658], ["P", "3a", 0, 0, 0], ["Br", "3b", 0, 0, 0.5]]}}, "notes_on_the_results": {"notes": ["Through its 3 P and 3 Br, Ca shares edges with 12 Ca, and corners with 6 Ca (Ca–P/Br–Ca 180°).", "The relaxed crystal is itself among the listed phases, one built by analogy with a form of Ca₂PI.", "No moments survive from a start with parallel spins.", "The band gap is indirect, from Γ to the zone-boundary point k = (0, 0.5, 1). The least direct gap lies at the zone-boundary point k = (0, 0.5, 1). Here k is in the reciprocal axes of the conventional cell."], "on_the_method": {"known_error": "On compounds with a large volume per atom in our tests, it missed measured formation enthalpies by 0.06 eV per atom and volumes by 1.7% on average. Its competing phases and elements may have used any of our builds. Put on one zero, their energies agreed within 0.13 meV per atom in nine of ten, but about one magnetic run in fifty ended in another state."}}, "run_times": {"relaxation_and_ground_state": ["The learned potential PET-MAD, first guess at the structure, which DFT may not use (4 atoms): 10 s on 4 vCPUs (Intel Xeon).", "r²SCAN+rVV10 single point, 2 runs (4 atoms): 5 s (108 k-points, spin-polarised) and 5 s (392 k-points) on 4 vCPUs (AMD EPYC).", "r²SCAN+rVV10 relaxation (4 atoms, 108 k-points, 5 steps): 7 s on 4 vCPUs (AMD EPYC).", "r²SCAN+rVV10 single point with band energies, 2 runs (4 atoms, 108 k-points): 3 s (bands at 8 k-points) and 4 s (bands at 68 k-points) on 4 vCPUs (AMD EPYC).", "Together these used 2.3 vCPU-minutes."]}}